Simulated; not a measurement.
{"formula": "Sc3HfCo8", "space_group": "R3m", "property": "Bader charges", "method": {"name": "r²SCAN, with Bader's analysis of the density", "program": "our DFT code", "known_error": "In our tests on over 100 crystals, our DFT code's and VASP's mean charges of an element differed by 0.01 e in the median, and by about 0.3 e at most, in perchlorates, where our DFT code's match a calculation with all the electrons."}, "notes": ["A Bader charge is not an oxidation state: in a salt it's usually smaller, and in an alloy it also counts how the atoms share the space.", "Our own script averages the atoms' charges, and gives any maximum of the density on a bond between two like atoms of a non-metal or metalloid to those atoms.", "Electrons between the atoms, as in an electride, count as an atom's unless the density has a maximum there.", "The values leave out spin–orbit coupling.", "The remaining notes are on the crystal's structure and ground state.", "r²SCAN puts the magnetic metals Cr, Fe and Co too low in energy beside many of their compounds, so one that has been made can seem unstable, most of all where that element is among its competing phases.", "r²SCAN can give a metal moments that are too large, or that the real one lacks, and can choose the wrong order."], "structure": {"cell": {"a": 4.871, "c": 23.853}, "sites": [["Sc", "3a", 0, 0, 0], ["Sc", "3a", 0, 0, 0.1244], ["Sc", "3a", 0, 0, 0.4977], ["Hf", "3a", 0, 0, 0.6233], ["Co", "3a", 0, 0, 0.3114], ["Co", "3a", 0, 0, 0.8113], ["Co", "9b", 0.1663, 0.8337, 0.8953], ["Co", "9b", 0.1672, 0.8328, 0.3941]], "relaxed_in": "r²SCAN", "starting_structure": "a calculated one from the Alexandria database"}, "values": {"mean_charges_e": {"Sc": 1.47, "Hf": 1.39, "Co": -0.73}, "mean_basin_volumes_Å3": {"Sc": 10.5, "Hf": 14.2, "Co": 14.7}}, "ground_state": {"method": "r²SCAN", "program": "our DFT code", "energy_above_hull_meV_per_atom": 9, "magnetic_order": "ferromagnetic"}, "run_times": {"this_property": ["Our DFT code, r²SCAN single point with Bader charges (12 atoms, 784 k-points, spin-polarised): 76 s on 16 vCPUs (AMD EPYC)."]}}